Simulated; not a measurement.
{"formula": "TiN", "space_group": "Fm-3m", "property": "relaxed structure and ground state", "method": {"name": "PBE", "program": "dft", "in_general": "The crystal is relaxed with density functional theory in a plane-wave PAW code, using PBE, a GGA functional, with spin. DFT starts from a learned potential's guess (PET-MAD or PET-OMat) where that lies near the starting structure, and from the starting structure too where the guess goes far. A few collinear magnetic orders are tried wherever a moment survives, and the relaxation keeps the starting symmetry unless such an order lowers it. All this is at 0 K, for perfectly ordered crystals, without zero-point energy, spin–orbit coupling, a Hubbard U or long-range dispersion forces."}, "values": {"volume_Å3_per_atom": 9.57, "density_g_per_cm3": 5.37, "formation_energy_eV_per_atom": -1.714, "band_gap_eV": 0.0, "magnetic_order": "none"}, "structure": {"cell": {"a": 4.247}, "sites": [["Ti", "4a", 0, 0, 0], ["N", "4b", 0.5, 0.5, 0.5]], "relaxed_in": "PBE", "starting_structure": "a measured one from the Crystallography Open Database", "before_relaxation": {"space_group": "Fm-3m", "cell": {"a": 4.238}, "sites": [["Ti", "4a", 0, 0, 0], ["N", "4b", 0.5, 0.5, 0.5]]}}, "measured": ["Measured at an unlisted temperature: a = 4.238 Å (Acta Chemica Scandinavica, 1954; COD 1100036). The relaxed volume is 0.6% larger."], "notes_on_the_results": {"notes": ["Relaxed TiN: space group Fm-3m, 2 atoms in the primitive cell, 9.57 Å³ per atom, 5.37 g/cm³", "Neighbours: Ti has 6 N at 2.12 Å and 12 Ti at 3.00 Å [TiN₆ octahedron]. N has 6 Ti at 2.12 Å.", "Formation energy: −1.714 eV per atom, from hcp Ti (space group P6_3/mmc) and N₂ molecules.", "Magnetism: no moments. No lower state came from starting with parallel spins.", "Band gap (PBE): none, so it is a metal. The density of states at the Fermi level, averaged over about 0.1 eV, is 0.42 per eV per atom."]}, "run_times": {"this_calculation": ["PBE single point, 4 runs (2 atoms): from 1 s (14×14×14 k-mesh, light settings) to 2 s (14×14×14 k-mesh, spin-polarised, light settings) on 4 vCPUs (Intel Xeon), summing to 7 s.", "PBE relaxation, 2 runs (2 atoms, 4 steps): 3 s (17×17×17 k-mesh) and 6 s (22×22×22 k-mesh) on 4 vCPUs (Intel Xeon).", "PBE single point with band energies (2 atoms, 13×13×13 k-mesh, bands at 332 k-points): 2 s on 4 vCPUs (Intel Xeon).", "Together these used 72 vCPU-seconds."]}}